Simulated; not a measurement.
{"formula": "MgSiAsP", "space_group": "I2_12_12_1", "property": "self-trapping of a carrier as a small polaron", "of": {"carrier": "hole"}, "method": {"name": "r²SCAN supercell at one k-point, searched from several distortions in PBEsol, with the carrier's self-interaction avoided by taking its energy from an orbital of the distorted, neutral cell and its forces from a run with a twentieth of it", "program": "VASP 6.6.1, with our DFT code for the permittivities", "known_error": "In 34 cases in oxides and halides, of which only three were free holes, it agreed with measurement on whether a carrier traps itself."}, "notes": ["A starting distortion around a single atom was calculated for As and P, and for no other element.", "The remaining notes are on the crystal's structure and ground state.", "The gap in r²SCAN is typically 20 to 30% too narrow, by our tests."], "structure": {"cell": {"a": 5.78, "b": 5.853, "c": 10.44}, "sites": [["Mg", "4c", 0, 0.25, 0.1172], ["Si", "4c", 0, 0.25, 0.621], ["As", "4a", 0.2838, 0, 0.25], ["P", "4b", 0.25, 0.5452, 0]], "relaxed_in": "r²SCAN", "starting_structure": "a calculated one, made by putting other elements into a structure from the Materials Project or the Crystallography Open Database and relaxing it with the learned potential PET-OMat"}, "values": {"trapping_energy_eV": 0.0}, "ground_state": {"method": "r²SCAN", "program": "our DFT code", "energy_above_hull_meV_per_atom": 5, "magnetic_order": "none"}, "notes_on_the_results": {"notes": ["The supercell has 48 atoms, and its images lie 10.6 Å apart. In that cell, at one mean-value k-point, away from Γ, VASP relaxed two starting distortions with PBEsol, in which none bound the hole, and then the likeliest of them with r²SCAN. In r²SCAN, at that k-point, the undistorted cell's highest filled orbital is 48% on As and 44% on P, counting only what lies within spheres about the atoms.", "No self-trapped hole was found. From the likeliest starting structure it spread too far to count as localised in both functionals, even when the forces that it exerts on the atoms were artificially increased. So the trapping energy is given as 0. A large polaron, wider than the cell, isn't ruled out."]}, "run_times": {"this_property": ["Our DFT code, r²SCAN single point (8 atoms, 72 k-points): 10 s on 4 vCPUs (AMD EPYC).", "Our DFT code, r²SCAN DFPT Γ-point phonons, permittivity and Born charges with their ground state (8 atoms, 96 k-points, further k-points of its own for the field's response): 31 s on 16 vCPUs (AMD EPYC)."]}}